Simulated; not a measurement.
{"material": "amorphous SiO₂/largely crystalline HfO₂ with an oxide layer of 50% Mg and 50% Ti", "family": "dipole layers between amorphous silica and largely crystalline hafnia", "design": {"dopant": "Mg", "codopant": "Ti", "share": 50}, "added_cations_1e14_per_cm2": {"Mg": 3.63, "Ti": 3.63}, "method": "Learned potentials made this structure. NEP89 quenched the two films, and PET-MAD relaxed them, and then, with every mass set to 25 u, melted the middle of the stack at 5000 K, held it at 3200 K for 4.5 ps, cooled it to 1400 K in 9 ps and then to 100 K, and relaxed it. r²SCAN at 500 eV (PAW, Γ point, dipole correction) then relaxed it for up to 12 steps, towards 0.12 eV/Å. Atoms tagged 0 stayed where the potentials put them, and those tagged 2 moved as one body. The undoped stacks' and crystalline oxides' values were calculated beforehand in the DFT code, with the same PAW files. A threshold shift is the vacuum step of a blank, which is the same stack with a layer of HfO₂, less this stack's.", "check_against_measurements": "This method missed its check: for six elements, differences between mean shifts were 0.32 V off, where 0.25 was allowed and predicting no change gives 0.44. That supports a large change's direction, and not its size. The other quantities are unchecked. Measured with Ti alone, in other stacks: about +0.25 V for 1 nm of its oxide (Maeng et al., Applied Physics Letters 96, 082905, 2010).", "limits": "There is no silicon channel, gate metal or fixed charge, and the layer was put at the interface by hand. The potentials have no explicit long-range electrostatics. PET-MAD's energies favour large dipoles more than r²SCAN's do, so it probably exaggerates differences between layers. The slab's free faces can set its gap. The melt's height is fixed by an assumed volume for each oxide, which the added thickness mostly repeats.", "note": "This is one small glass. Its step scatters from glass to glass by 0.6 to 1.2 V, depending on the layer, so only the mean of many is a prediction. A state's shares are as the DFT code divides it among the atoms, and another division would give other shares.", "zero_of_the_shifts": "The blank only adds HfO₂ to HfO₂, which should shift nothing, yet its vacuum step lies 0.26 ± 0.05 V from that of the stack with no layer, for an unknown cause. So the zero of these shifts is unsure by about that much, and those from the blank were mostly more negative than the measured ones. This layer's mean shift is negative from the blank and positive from the stack with no layer, so the calculation doesn't show which way it moves a threshold.", "threshold_shift_of_all_cells_V": {"mean": -0.203, "standard_error": 0.084, "cells": 128, "mean_from_the_stack_with_no_layer": 0.062}, "r2SCAN": {"vacuum_step_hafnia_less_silica_eV": -0.823, "slab_gap_eV": 2.982, "highest_filled_state_shares": {"Si": 0.0, "O": 0.94, "Hf": 0.06, "Mg": 0.0, "Ti": 0.0}, "lowest_empty_state_shares": {"Si": 0.0, "O": 0.23, "Hf": 0.05, "Mg": 0.0, "Ti": 0.72}, "threshold_shift_V": 0.202, "largest_force_left_eV_per_angstrom": 0.196, "dopants": {"Mg": {"effective_coordination_number": 4.06, "oxygen_bond_angstrom": 2.013, "share_of_its_oxygens_on_Si": 0.62, "share_of_its_oxygens_on_Hf": 0.62}, "Ti": {"effective_coordination_number": 4.84, "oxygen_bond_angstrom": 1.908, "share_of_its_oxygens_on_Si": 0.35, "share_of_its_oxygens_on_Hf": 0.8}}, "Si_O_Si_bridges": 39, "oxygens_on_one_Si": 18, "O_O_bonds": 0}, "structure_from_the_learned_potentials": {"cell_angstrom": [10.5, 10.5, 29.0], "elements": "Si O O Si Si O O O O Si O O O Si O Si O Si O O O O Si O Si Si Si Si O O Si O O O Si Si Si Si O O O O Si O O O Si O O O O O O O O Si O O O O O O O O O Si O Si O Si O Si O O O Hf O O Hf O Hf Hf Hf O O Hf Hf O Hf O O O Hf O Hf O O O O O Hf Hf O O Hf O Hf O O O O O O Hf Hf O O Hf O O O O O Hf O Hf O O O Hf O Hf O O O Hf Hf O O Hf O O O O Mg O Mg O O O Ti O O O O O Mg Ti O O Ti Ti O Mg", "tags": "01111010111010101101110001110011001101001000010100111111110111100010000121221121212121122221121111212221221111211112212212112222221221121211212111111111111111111111", "positions_angstrom": [[6.169, 8.598, 8.758], [0.023, 1.628, 12.871], [9.494, 3.126, 9.947], [9.753, 0.383, 12.056], [6.821, 10.483, 13.296], [3.147, 6.063, 6.999], [4.486, 2.49, 14.705], [7.966, 6.501, 6.256], [5.496, 8.208, 10.207], [6.908, 5.3, 12.509], [2.149, 8.573, 14.597], [3.481, 0.656, 8.419], [6.068, 1.382, 12.901], [1.668, 5.991, 7.689], [7.724, 4.892, 11.119], [1.436, 3.488, 6.39], [0.675, 3.802, 14.318], [0.38, 0.772, 16.214], [7.749, 8.847, 8.95], [5.635, 4.974, 16.126], [4.822, 0.783, 10.492], [1.638, 6.696, 11.872], [9.06, 3.06, 6.736], [9.16, 4.525, 7.38], [2.323, 1.757, 8.607], [9.239, 4.417, 10.865], [5.208, 2.709, 13.242], [0.856, 6.731, 10.487], [2.502, 4.258, 5.377], [5.231, 5.897, 5.599], [9.307, 8.334, 8.966], [5.836, 7.412, 15.808], [0.892, 1.212, 9.128], [1.892, 6.64, 9.169], [5.367, 7.944, 11.822], [3.484, 0.066, 11.231], [6.396, 6.218, 6.743], [0.436, 3.189, 12.89], [6.425, 4.864, 7.68], [9.197, 1.808, 7.769], [6.22, 3.986, 13.186], [5.918, 7.503, 7.599], [6.14, 3.351, 7.103], [2.119, 2.193, 7.054], [5.834, 2.175, 8.173], [2.894, 2.98, 9.572], [3.899, 4.96, 6.026], [6.18, 9.138, 12.614], [10.445, 3.09, 5.795], [4.702, 3.563, 6.354], [7.823, 5.953, 13.678], [2.776, 9.416, 10.423], [10.341, 5.471, 10.45], [8.335, 0.088, 12.686], [3.903, 7.796, 12.511], [2.822, 2.809, 11.197], [4.139, 3.096, 12.062], [9.477, 0.643, 10.454], [7.493, 2.953, 6.221], [2.345, 1.279, 11.316], [10.345, 8.053, 10.348], [10.262, 9.349, 8.233], [9.608, 4.023, 12.424], [9.209, 6.753, 8.587], [0.376, 6.528, 6.769], [5.028, 0.92, 8.837], [5.913, 6.437, 12.023], [9.854, 1.72, 9.252], [5.696, 10.062, 8.337], [9.309, 6.097, 7.139], [1.32, 4.409, 7.75], [4.622, 6.298, 15.994], [7.465, 10.066, 21.805], [4.136, 3.497, 17.91], [2.212, 2.331, 23.571], [5.716, 3.702, 22.096], [5.95, 0.958, 19.605], [0.096, 9.889, 15.416], [3.967, 6.286, 23.198], [2.211, 6.304, 19.481], [2.215, 3.701, 22.098], [4.064, 7.508, 19.382], [9.214, 8.952, 22.098], [5.759, 8.683, 20.024], [5.718, 5.14, 23.622], [7.408, 9.887, 19.245], [0.427, 7.406, 19.494], [7.464, 7.54, 21.614], [0.467, 6.287, 23.198], [0.462, 7.539, 21.614], [9.215, 7.582, 23.571], [5.596, 6.059, 19.405], [0.277, 1.953, 19.517], [5.717, 10.391, 23.621], [0.326, 7.74, 15.938], [0.742, 0.626, 17.785], [5.748, 3.531, 19.904], [9.448, 6.167, 19.488], [2.212, 7.581, 23.573], [9.081, 8.709, 19.992], [2.214, 8.951, 22.1], [7.467, 6.287, 23.197], [3.96, 7.539, 21.615], [7.357, 8.173, 18.101], [0.465, 1.038, 23.196], [0.465, 10.065, 21.808], [0.15, 3.975, 16.273], [3.588, 6.186, 14.754], [2.18, 8.788, 20.011], [2.453, 3.5, 19.913], [0.461, 2.289, 21.612], [0.911, 8.502, 17.808], [8.822, 7.597, 15.885], [7.504, 2.397, 19.494], [7.587, 6.865, 19.512], [9.215, 10.39, 23.622], [3.959, 2.289, 21.612], [1.757, 10.299, 13.774], [0.467, 4.816, 21.808], [2.216, 10.39, 23.622], [8.95, 0.918, 19.498], [5.712, 2.332, 23.567], [1.82, 1.205, 15.378], [2.332, 4.71, 18.248], [2.218, 5.139, 23.623], [3.966, 1.038, 23.196], [9.212, 2.332, 23.567], [3.966, 4.816, 21.808], [5.713, 7.582, 23.57], [9.216, 3.703, 22.096], [9.741, 1.937, 16.084], [7.466, 1.039, 23.194], [3.964, 10.065, 21.808], [6.985, 10.483, 14.898], [3.852, 6.232, 17.464], [5.715, 8.953, 22.097], [4.058, 2.006, 19.453], [7.461, 2.291, 21.611], [7.451, 0.098, 17.452], [7.521, 6.041, 15.874], [9.216, 5.141, 23.622], [9.221, 3.364, 20.024], [7.466, 4.818, 21.806], [3.538, 1.102, 17.553], [7.682, 1.513, 16.23], [1.592, 3.62, 11.854], [9.718, 5.461, 13.844], [6.972, 3.004, 17.633], [2.262, 0.897, 19.739], [3.523, 10.391, 12.873], [3.405, 2.343, 16.21], [7.454, 5.526, 17.845], [3.74, 8.989, 18.056], [0.58, 3.411, 18.173], [2.279, 3.736, 16.312], [0.413, 9.799, 12.35], [7.106, 9.03, 16.281], [2.262, 9.916, 18.486], [0.754, 5.839, 17.03], [0.662, 6.629, 14.325], [5.851, 4.542, 18.117], [2.535, 7.08, 13.5], [8.955, 4.686, 15.587], [1.037, 9.625, 9.691]]}, "structure_after_r2SCAN": {"cell_angstrom": [10.5, 10.5, 29.0], "elements": "Si O O Si Si O O O O Si O O O Si O Si O Si O O O O Si O Si Si Si Si O O Si O O O Si Si Si Si O O O O Si O O O Si O O O O O O O O Si O O O O O O O O O Si O Si O Si O Si O O O Hf O O Hf O Hf Hf Hf O O Hf Hf O Hf O O O Hf O Hf O O O O O Hf Hf O O Hf O Hf O O O O O O Hf Hf O O Hf O O O O O Hf O Hf O O O Hf O Hf O O O Hf Hf O O Hf O O O O Mg O Mg O O O Ti O O O O O Mg Ti O O Ti Ti O Mg", "tags": "01111010111010101101110001110011001101001000010100111111110111100010000121221121212121122221121111212221221111211112212212112222221221121211212111111111111111111111", "positions_angstrom": [[6.169, 8.598, 8.758], [-0.013, 1.7, 12.736], [9.476, 3.1, 9.98], [9.787, 0.41, 11.977], [6.887, 10.524, 13.142], [3.147, 6.063, 6.999], [4.791, 2.496, 14.516], [7.966, 6.501, 6.256], [5.488, 8.186, 10.168], [7.092, 5.404, 12.496], [2.242, 8.565, 14.345], [3.481, 0.656, 8.419], [6.285, 1.45, 12.622], [1.668, 5.991, 7.689], [7.852, 5.036, 11.059], [1.436, 3.488, 6.39], [0.891, 3.697, 14.242], [0.708, 0.86, 16.008], [7.749, 8.847, 8.95], [6.06, 5.049, 16.038], [4.882, 0.823, 10.474], [1.561, 6.671, 11.906], [9.06, 3.06, 6.736], [9.16, 4.525, 7.38], [2.323, 1.757, 8.607], [9.318, 4.449, 10.83], [5.445, 2.77, 13.049], [0.862, 6.699, 10.473], [2.502, 4.258, 5.377], [5.231, 5.897, 5.599], [9.306, 8.326, 8.996], [6.123, 7.452, 15.567], [0.892, 1.212, 9.128], [1.892, 6.64, 9.169], [5.433, 7.943, 11.774], [3.612, 0.071, 11.227], [6.396, 6.218, 6.743], [0.51, 3.229, 12.812], [6.425, 4.864, 7.68], [9.197, 1.808, 7.769], [6.443, 4.03, 13.069], [5.918, 7.503, 7.599], [6.14, 3.351, 7.103], [2.119, 2.193, 7.054], [5.834, 2.175, 8.173], [2.93, 2.926, 9.585], [3.899, 4.96, 6.026], [6.236, 9.173, 12.502], [10.445, 3.09, 5.795], [4.702, 3.563, 6.354], [8.009, 6.044, 13.643], [2.811, 9.488, 10.425], [10.462, 5.384, 10.283], [8.451, -0.04, 12.673], [3.935, 7.766, 12.346], [2.922, 2.829, 11.209], [4.291, 3.182, 11.958], [9.414, 0.631, 10.399], [7.493, 2.953, 6.221], [2.475, 1.299, 11.517], [10.302, 7.984, 10.394], [10.295, 9.351, 8.332], [9.736, 4.164, 12.402], [9.209, 6.753, 8.587], [0.376, 6.528, 6.769], [5.028, 0.92, 8.837], [6.025, 6.482, 12.033], [9.854, 1.72, 9.252], [5.696, 10.062, 8.337], [9.309, 6.097, 7.139], [1.32, 4.409, 7.75], [4.972, 6.305, 15.794], [7.972, 9.802, 21.49], [4.563, 3.377, 17.629], [2.719, 2.066, 23.256], [6.223, 3.438, 21.78], [6.478, 0.68, 19.243], [0.37, 10.006, 15.167], [4.474, 6.021, 22.883], [2.73, 6.066, 19.359], [2.722, 3.436, 21.782], [4.502, 7.343, 19.078], [9.722, 8.688, 21.783], [6.36, 8.377, 19.658], [6.225, 4.876, 23.306], [7.952, 9.63, 18.86], [0.914, 7.075, 19.113], [7.971, 7.276, 21.299], [0.974, 6.023, 22.883], [0.97, 7.275, 21.298], [9.722, 7.318, 23.256], [5.968, 5.816, 19.06], [0.751, 1.801, 19.216], [6.224, 10.126, 23.306], [0.672, 7.898, 15.717], [1.199, 0.58, 17.519], [6.22, 3.263, 19.619], [9.863, 5.949, 19.412], [2.72, 7.316, 23.258], [9.506, 8.465, 19.622], [2.722, 8.687, 21.784], [7.974, 6.023, 22.882], [4.467, 7.275, 21.3], [7.853, 7.713, 17.606], [0.973, 0.774, 22.88], [0.972, 9.801, 21.492], [0.506, 4.128, 16.154], [3.95, 6.157, 14.55], [2.654, 8.528, 19.685], [2.94, 3.213, 19.626], [0.969, 2.025, 21.296], [1.299, 8.477, 17.555], [9.23, 7.708, 15.431], [7.986, 2.148, 19.192], [8.012, 6.615, 19.28], [9.722, 10.126, 23.306], [4.466, 2.025, 21.297], [1.929, 10.368, 13.544], [0.974, 4.552, 21.493], [2.723, 10.125, 23.307], [9.422, 0.685, 19.179], [6.22, 2.068, 23.252], [2.108, 1.269, 15.116], [2.805, 4.551, 18.075], [2.725, 4.875, 23.308], [4.473, 0.774, 22.881], [9.72, 2.068, 23.252], [4.473, 4.551, 21.493], [6.22, 7.317, 23.254], [9.723, 3.438, 21.78], [10.058, 1.999, 15.98], [7.973, 0.774, 22.879], [4.472, 9.8, 21.493], [6.984, 10.586, 14.741], [4.123, 6.27, 17.205], [6.222, 8.688, 21.782], [4.545, 1.781, 19.131], [7.968, 2.027, 21.296], [8.089, -0.192, 17.071], [7.904, 6.212, 16.006], [9.724, 4.876, 23.306], [9.701, 3.123, 19.704], [7.974, 4.553, 21.49], [3.941, 1.028, 17.241], [8.033, 1.395, 15.991], [1.668, 3.652, 11.771], [9.905, 5.676, 13.785], [7.338, 2.714, 17.333], [2.779, 0.651, 19.488], [3.781, 10.321, 12.836], [3.708, 2.34, 15.975], [7.984, 5.144, 17.777], [4.25, 8.937, 17.833], [1.065, 3.323, 17.945], [2.664, 3.818, 16.08], [0.534, 9.893, 12.122], [7.373, 9.004, 15.853], [2.713, 9.761, 18.228], [1.082, 5.883, 17.186], [1.087, 6.372, 14.49], [6.32, 4.292, 17.872], [2.704, 6.976, 13.427], [9.322, 4.887, 15.527], [0.998, 9.629, 9.874]]}, "run_times": ["melt and quench of 2 cells with the learned potential PET-MAD, 64 runs (164 atoms): 3,174 to 5,339 s each on 4 vCPUs (AMD EPYC, Intel Xeon).", "r²SCAN relaxation, 128 runs (164 atoms): 105 to 850 s each on 16 vCPUs (AMD EPYC, Intel Xeon).", "HSE06 single point, 4 runs (164 atoms): 424 to 1,184 s each on 16 vCPUs (AMD EPYC, Intel Xeon)."]}